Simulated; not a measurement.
{"formula": "ErAu2", "space_group": "I4/mmm", "property": "Mössbauer parameters", "of": {"nucleus": "197Au"}, "method": {"name": "r²SCAN", "program": "our DFT code", "known_error": "Those of linear gold(I) were 11 to 38% too small, and those of square-planar gold(III) up to 1.9 mm/s off, most of all where the measured one is near zero."}, "notes": ["Spin–orbit coupling is left out, which can move the gradients at and beside Au. In our tests it moved some heavy elements' by next to nothing, and Bi's in Bi₂Se₃ by over half.", "The line was fitted to shifts from −1.47 to +2.45 mm/s, so one outside that range may be further off.", "The remaining notes are on the crystal's structure and ground state.", "Er is calculated as trivalent, with its 4f electrons held in the core, so their moment and levels are left out. Its PAW file is pslibrary's, regenerated with an added f projector that was set by agreement with VASP.", "The ground state's values with spin–orbit coupling are our DFT code's without it, plus the changes that VASP finds in r²SCAN, since our DFT code can't add it with our PAW files that hold 4f electrons in the core."], "structure": {"cell": {"a": 3.686, "c": 8.933}, "sites": [["Er", "2a", 0, 0, 0], ["Au", "4e", 0, 0, 0.3354]], "relaxed_in": "r²SCAN", "starting_structure": "a measured one from the Crystallography Open Database"}, "values": {"sites": {"Au": {"isomer_shift_mm_per_s": null, "quadrupole_splitting_mm_per_s": -1.34, "Vzz_1e21_V_per_m2": -12.6, "asymmetry": 0, "Vzz_axis": "along c (along its bonds to Au and Er)"}}}, "ground_state": {"method": "r²SCAN", "program": "our DFT code", "energy_above_hull_meV_per_atom": 0, "magnetic_order_without_4f_moments": "none"}, "notes_on_the_results": {"notes": ["The parameters are for atoms at rest. Velocities are for the γ ray of 77.3 keV. The splitting has the sign of eQVzz, for the ground level's tabulated quadrupole moment Q of +547 mb (Stone, IAEA, INDC(NDS)-0833, 2021).", "At Au the isomer shift comes out as +4.60 mm/s.", "By Löwdin's projections in our DFT code, Au's d orbitals hold 9.62 electrons, and dxy + dx²−y² − (dxz + dyz)/2 − dz² is +0.02, with z along the axis of Vzz. These counts move charge from anions to cations, so they compare only between sites with like neighbours, and to about 0.03 electron. A positive imbalance makes Vzz more positive, but uneven p orbitals, which aren't counted, often outweigh it.", "The isomer shift is against a source in Pt, from the density at the nucleus by a straight line that is fitted to the measured shifts of 12 sites. It misses those by nearly a fifth of their range, so the shift isn't given as a value. Any hyperfine field from the 4f moments of Er is left out."]}, "run_times": {"this_property": ["Our DFT code, r²SCAN single point with electric field gradients (3 atoms, 16,200 k-points): 68 s on 4 vCPUs (Intel Xeon).", "Our DFT code, r²SCAN single point with electric field gradients on a coarser k-mesh as a check (3 atoms, 6,561 k-points): 37 s on 4 vCPUs (Intel Xeon).", "Our DFT code, r²SCAN single point (3 atoms, 3,888 k-points): 13 s on 4 vCPUs (AMD EPYC).", "Together these used 7.9 vCPU-minutes."]}}